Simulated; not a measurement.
{"formula": "Y2B5", "space_group": "P2_1/c", "property": "surface energy and work function", "of": {"face": "(0 0 1)", "termination": "half a plane of Y, with B at 0.55 Å, Y at 0.89 Å, B at 1.14 Å, B at 1.24 Å, 2 B at 1.48 Å, 2 B at 2.04 Å, B at 2.28 Å, B at 2.38 Å, Y at 2.63 Å, B at 2.96 Å and 2 Y at 3.49 Å beneath it as cut"}, "method": {"name": "r²SCAN on a slab", "program": "dft", "known_error": "In our r²SCAN tests, work functions were 0.2 eV too low on average and up to 0.7 (37 faces of 16 crystals), and five elements' mean surface energies within 21% of measurement; compounds' are untested."}, "notes": ["The surface stress is rough: in our test on one face of a metal, it went from 0.8 to 1.9 N/m with the mesh and the thickness.", "The cut leaves half of one plane on each side, and a face that ends in a whole plane can have very different values.", "The cut breaks 43.7 Y–B (2.62 to 2.99 Å), 15.9 Y–Y (3.64 to 3.68 Å) and 4.0 B–B (1.73 Å) bonds per nm², for the two new faces together.", "The slab is bare and stoichiometric. A learned potential (PET-OMat) chose its cut and starting positions, from which r²SCAN relaxed it. A reconstruction may have been missed, and no other thickness was tried."], "values": {"surface_energy_J_per_m2": 2.22, "work_function_eV": 2.74, "tensile_surface_stress_averaged_over_directions_N_per_m": 0.9, "outer_atoms_move_out_from_slab_middle_A": {"Y": -0.08}}, "structure": {"cell": {"a": 7.09, "b": 7.105, "c": 7.13, "beta": 103.27}, "sites": [["Y", "4e", 0.2312, 0.1922, 0.1255], ["Y", "4e", 0.2415, 0.6853, 0.2532], ["B", "4e", 0.0742, 0.5103, 0.9248], ["B", "4e", 0.3141, 0.5018, 0.9592], ["B", "4e", 0.4964, 0.1733, 0.4605], ["B", "4e", 0.4965, 0.5383, 0.8262], ["B", "4e", 0.5015, 0.0898, 0.9105]], "relaxed_in": "r²SCAN", "starting_structure": "a guess, made by putting other elements into another crystal's structure, and relaxing or resizing it with learned potentials", "slab": {"atoms": 56, "thickness_A": 13.9, "surface_cell": {"a": 7.09, "b": 7.11, "gamma": 90.0}}}, "ground_state": {"method": "r²SCAN", "program": "dft", "energy_above_hull_meV_per_atom": 0, "magnetic_order": "none"}, "notes_on_the_results": {"notes": ["Another cut of this face gives 2.24 J/m², as the mean of its two sides.", "Another cut of this face gives 2.2 J/m²."]}, "run_times": {"this_property": ["The learned potential PET-OMat, first guess at the structure, which DFT may not use (28 atoms): 13 s on 4 vCPUs (AMD EPYC).", "The learned potential PET-OMat, screening and relaxations of candidate slabs, 3 runs (at most 112 atoms): from 2.2 min (1 face) to 5.9 min (12 faces) on 16 vCPUs (AMD EPYC), summing to 10 min.", "r²SCAN relaxation in a fixed cell, 5 runs (cell with vacuum): from 78 s (56 atoms, 36 k-points, 6 steps) to 2.4 min (112 atoms, 18 k-points, 7 steps) on 16 vCPUs (AMD EPYC), summing to 8.3 min.", "r²SCAN single point, 9 runs: from 33 s (28 atoms, 640 k-points) to 2.1 min (112 atoms, 32 k-points, cell with vacuum) on 16 vCPUs (AMD EPYC), summing to 11 min.", "Together these used 7.9 vCPU-hours.", "These runs were for 5 cuts of its faces together."]}}